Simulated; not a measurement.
{"material": "amorphous Sn₇₃Ga₁₇In₁₀ oxide", "family": "amorphous oxide semiconductors", "design": {"base": "Sn", "second": "Ga", "second_percent": 17, "third": "In", "third_percent": 10, "fourth": null, "fourth_percent": 0}, "nominal_atomic_percent": {"Ga": 5.93, "In": 3.49, "O": 65.1, "Sn": 25.48}, "method": "The learned potential PET-MAD-S 1.6 cooled 6 melts of about 101 atoms (starting temperature 3200 to 3700 K) at 71 to 240 K/ps, with its pressure corrected to DFT's, to 45% of their starting temperature, and then to 300 K in a few ps. r²SCAN+rVV10 then relaxed each glass's atoms and volume at 0 K. Springs kept the hot anions from pairing. So fast a quench leaves more disorder than a real glass has, and the composition may really crystallise or unmix. VASP then calculated the cells in r²SCAN+rVV10 at one k-point, without spin. A cell counts as relaxed if no force is over 0.15 eV/Å. A learned potential proposes how the ions follow a strain or a field, and directions in which it slides are pinned. That can leave one cell's modulus a fifth too high. The moduli are Voigt's averages, an upper bound. Neighbours are counted within 1.32 times the cation's usual distance to its three nearest anions, and their means are over the cations. The mean bond length averages each kind of bond's median. The formation energy is from the elements' crystals and molecules, whose runs had their own cutoff and k-meshes, with no correction. The electrons' responses are plain r²SCAN's. ε∞ is from our DFT code, by perturbation theory on a 3×3×3 mesh, with the cells as VASP had relaxed them. The ions' part of κ is VASP's, with Born charges from a finite field at one k-point. The spectrum is VASP's, of independent electrons on a 3×3×3 mesh, with the empty bands raised by HSE06's shift. Tauc's line is fitted where α is 30,000 to 200,000 per cm, and no gap is given where it ends well below the cells' lowest transitions. The index is at 633 nm, from our DFT code's ε∞, with that spectrum's dispersion.", "check_against_measurements": {"summary": "Against measurements on dense films and bulk glasses of oxides and oxynitrides, this method's mean error, and its root-mean-square error in a change, were: density 1% low and 5% (45 cases); Young's modulus 18% low and 21% (29 cases); index 1% high and 3% (34 cases); dielectric constant κ 3% low and 37% (76 cases); Tauc gap 13% low and 23% (31 cases, and 1 with no value). Over amorphous materials of all sorts, they were 1% high and 2% for 50 bond lengths, and 1% high and 13% for 53 coordination numbers. No formation energy or thermal conductivity was compared. Those cases had ε∞ from VASP's finite field at one k-point, so the index and κ with our DFT code's ε∞ haven't been compared with measurements.", "properties": {"density": {"bar": "met", "least_change_taken_as_resolved": "12%"}, "Young's modulus": {"bar": "missed, with an error in a change of 21% (23% among films), against a bar of 11% and 64% for predicting no change", "least_change_taken_as_resolved": "26%"}, "refractive index": {"bar": "missed, with an error in a change of 4.1% among films, against a bar of 3.5% and 19% for predicting no change", "least_change_taken_as_resolved": "7%"}, "dielectric constant κ": {"bar": "missed, with an error in a change of 37% (45% among films), against a bar of 15% and 90% for predicting no change", "least_change_taken_as_resolved": "57%"}, "mean bond length": {"bar": "missed, with an error in a change of 2.7% among films, against a bar of 2% and 22% for predicting no change", "least_change_taken_as_resolved": "4%"}, "mean coordination number": {"bar": "missed, with an error in a change of 13% (15% among films), against a bar of 10% and 69% for predicting no change", "least_change_taken_as_resolved": "17%"}}}, "density_g_per_cm3": {"mean": 6.306, "standard_error": 0.113, "cells": 6}, "youngs_modulus_gpa": {"mean": 119.25, "standard_error": 8.417, "cells": 6}, "refractive_index": {"mean": 2.097, "standard_error": 0.026, "cells": 4}, "static_dielectric_constant": {"mean": 14.211, "standard_error": 0.74, "cells": 4}, "tauc_gap_ev": {"mean": 2.32, "standard_error": 0.038, "cells": 4}, "mean_coordination": {"mean": 5.665, "standard_error": 0.061, "cells": 6}, "mean_bond_length_angstrom": {"mean": 2.054, "standard_error": 0.005, "cells": 6}, "formation_energy_ev_per_atom": {"mean": -1.769, "standard_error": 0.01, "cells": 6}, "reuss_lower_bound_on_youngs_modulus_gpa": 112.218, "neighbours": {"Ga": {"O": {"number": 4.806, "median_distance_angstrom": 1.911}}, "In": {"O": {"number": 6.136, "median_distance_angstrom": 2.175}}, "O": {"Ga": {"number": 0.438, "median_distance_angstrom": 1.911}, "In": {"number": 0.342, "median_distance_angstrom": 2.175}, "Sn": {"number": 2.261, "median_distance_angstrom": 2.063}}, "Sn": {"O": {"number": 5.799, "median_distance_angstrom": 2.063}}}, "spectrum": {"note": "Near and below the gap it includes the defect states that so fast a quench leaves.", "photon_energy_ev": [1.3, 1.8, 2.3, 2.8, 3.3, 3.8, 4.3, 4.8, 5.3], "epsilon_2": [0.0, 0.0, 0.021, 0.145, 0.412, 0.708, 1.051, 1.276, 1.531]}, "notes_on_the_results": {"remarks": ["1 of the 6 melts showed Bragg peaks at first, and ended amorphous only when cooled again, faster.", "HSE06's highest filled and lowest empty levels at Γ, which may be a defect's, lie 2.34, 2.30, 2.31, 1.99 eV apart in the cells. It puts the six levels on each side of the gap 1.12 eV further apart, on average, than r²SCAN does.", "Tauc's line is fitted to the cells' mean r²SCAN spectrum of independent electrons, raised by that much, where α is 30,000 to 200,000 cm⁻¹. α first reaches 10,000 cm⁻¹ at 2.85 eV and 100,000 cm⁻¹ at 4.30 eV.", "The cells' own indices are 2.120, 2.072, 2.038, 2.158, and those cells' mean density is 6.289 g/cm³."]}, "run_times": ["r²SCAN response to a field in our DFT code, 4 runs (98 to 103 atoms): 27 to 32 s each on one H100."]}